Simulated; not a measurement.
{"material": "amorphous SiO₂/largely crystalline HfO₂ with an oxide layer of 75% Sr and 25% Ti", "family": "dipole layers between amorphous silica and largely crystalline hafnia", "design": {"dopant": "Ti", "codopant": "Sr", "share": 75}, "added_cations_1e14_per_cm2": {"Sr": 5.44, "Ti": 1.81}, "method": "Learned potentials made this structure. NEP89 quenched the two films, and PET-MAD relaxed them, and then, with every mass set to 25 u, melted the middle of the stack at 5000 K, held it at 3200 K for 4.5 ps, cooled it to 1400 K in 9 ps and then to 100 K, and relaxed it. r²SCAN at 500 eV (PAW, Γ point, dipole correction) then relaxed it for up to 12 steps, towards 0.12 eV/Å. Atoms tagged 0 stayed where the potentials put them, and those tagged 2 moved as one body. The undoped stacks' and crystalline oxides' values were calculated beforehand in the DFT code, with the same PAW files. A threshold shift is the vacuum step of a blank, which is the same stack with a layer of HfO₂, less this stack's.", "check_against_measurements": "This method missed its check: for six elements, differences between mean shifts were 0.32 V off, where 0.25 was allowed and predicting no change gives 0.44. That supports a large change's direction, and not its size. The other quantities are unchecked. Measured with Sr alone, in other stacks: the most negative of five caps of unknown dose (Kirsch et al., Applied Physics Letters, 2008), whose shifts were 0.25 to 0.6 V in size (Sivasubramani et al., VLSI Symposium 2007). Measured with Ti alone, in other stacks: about +0.25 V for 1 nm of its oxide (Maeng et al., Applied Physics Letters 96, 082905, 2010).", "limits": "There is no silicon channel, gate metal or fixed charge, and the layer was put at the interface by hand. The potentials have no explicit long-range electrostatics. PET-MAD's energies favour large dipoles more than r²SCAN's do, so it probably exaggerates differences between layers. The slab's free faces can set its gap. The melt's height is fixed by an assumed volume for each oxide, which the added thickness mostly repeats.", "note": "This is one small glass. Its step scatters from glass to glass by 0.6 to 1.2 V, depending on the layer, so only the mean of many is a prediction. A state's shares are as the DFT code divides it among the atoms, and another division would give other shares.", "zero_of_the_shifts": "The blank only adds HfO₂ to HfO₂, which should shift nothing, yet its vacuum step lies 0.26 ± 0.05 V from that of the stack with no layer, for an unknown cause. So the zero of these shifts is unsure by about that much, and those from the blank were mostly more negative than the measured ones.", "threshold_shift_of_all_cells_V": {"mean": -0.927, "standard_error": 0.08, "cells": 128, "mean_from_the_stack_with_no_layer": -0.662}, "r2SCAN": {"vacuum_step_hafnia_less_silica_eV": 0.325, "slab_gap_eV": 3.326, "highest_filled_state_shares": {"O": 0.95, "Si": 0.0, "Hf": 0.05, "Sr": 0.0, "Ti": 0.0}, "lowest_empty_state_shares": {"O": 0.22, "Si": 0.01, "Hf": 0.01, "Sr": 0.01, "Ti": 0.75}, "threshold_shift_V": -1.591, "largest_force_left_eV_per_angstrom": 0.098, "dopants": {"Sr": {"effective_coordination_number": 5.39, "oxygen_bond_angstrom": 2.526, "share_of_its_oxygens_on_Si": 0.29, "share_of_its_oxygens_on_Hf": 0.67}, "Ti": {"effective_coordination_number": 3.83, "oxygen_bond_angstrom": 1.81, "share_of_its_oxygens_on_Si": 0.29, "share_of_its_oxygens_on_Hf": 0.43}}, "Si_O_Si_bridges": 45, "oxygens_on_one_Si": 6, "O_O_bonds": 0}, "structure_from_the_learned_potentials": {"cell_angstrom": [10.5, 10.5, 29.0], "elements": "O O Si O O O O O O Si Si O Si Si Si O O O Si O O O Si O O O Si Si O O Si O O O Si O Si O O Si O O O O O Si O Si O Si Si O O Si Si Si O O O O O Si O O O O Si Si O O O O Hf O O Hf Hf O O Hf O O O Hf O O O O O O O O O Hf O O O Hf Hf O O Hf O Hf O O Hf O Hf O Hf O O O Hf O Hf Hf O O O O O Hf Hf O Hf Hf Hf Hf O O O O O O Hf O O O O Hf O O O Sr Ti O Sr Sr O O O O O Sr O O O Sr Sr Ti", "tags": "011110111000001011111011111000010110111000100010011000110110111011010101211221211111222112112222112221111222212121111222221121121111112211222222111111111111111111", "positions_angstrom": [[4.499, 5.243, 8.154], [1.63, 3.403, 10.173], [5.195, 3.961, 12.184], [9.833, 6.448, 13.996], [3.841, 8.886, 12.137], [5.368, 9.921, 7.984], [6.678, 4.498, 12.728], [9.347, 8.086, 9.624], [0.681, 0.143, 13.971], [0.792, 3.009, 8.804], [7.914, 2.068, 6.53], [8.447, 5.785, 8.664], [2.76, 0.124, 5.79], [0.438, 2.083, 6.02], [9.334, 6.463, 9.858], [2.792, 8.955, 5.376], [0.868, 5.094, 12.125], [7.436, 8.935, 11.097], [9.84, 5.538, 12.691], [8.94, 6.114, 11.413], [9.786, 9.327, 12.0], [0.823, 3.657, 5.635], [4.553, 7.409, 12.311], [6.015, 0.994, 9.996], [7.85, 9.512, 13.817], [8.057, 2.518, 11.362], [0.341, 10.476, 12.427], [3.788, 9.513, 8.177], [1.086, 4.467, 8.086], [6.609, 2.054, 5.525], [2.963, 7.455, 6.207], [4.904, 6.788, 10.812], [4.731, 3.863, 5.9], [5.601, 2.401, 12.24], [4.356, 5.53, 9.824], [4.02, 1.155, 5.371], [1.414, 5.021, 10.572], [0.351, 5.963, 9.788], [6.034, 7.846, 12.991], [8.201, 5.135, 7.206], [9.337, 1.757, 5.777], [6.716, 5.608, 6.637], [8.983, 0.29, 10.016], [8.079, 3.522, 7.234], [2.84, 0.066, 7.409], [6.01, 0.874, 8.4], [5.023, 4.258, 10.573], [5.057, 2.26, 6.058], [9.622, 5.495, 6.436], [9.298, 1.759, 10.67], [5.356, 1.07, 11.46], [3.342, 8.028, 7.684], [1.396, 0.926, 5.33], [5.08, 5.308, 6.625], [3.114, 9.932, 11.177], [7.833, 3.321, 12.778], [7.493, 1.018, 7.721], [1.587, 10.032, 11.526], [3.965, 4.214, 13.122], [1.676, 6.366, 6.224], [2.803, 5.703, 10.206], [6.869, 9.166, 12.574], [9.844, 2.736, 9.518], [4.261, 6.503, 5.827], [3.373, 9.469, 9.7], [9.227, 4.08, 13.117], [0.707, 5.04, 6.573], [8.935, 9.282, 10.619], [0.707, 1.94, 7.602], [10.377, 1.45, 11.872], [5.08, 1.998, 7.67], [5.928, 10.471, 12.494], [9.106, 4.589, 22.131], [5.538, 10.078, 19.964], [3.923, 2.152, 17.729], [3.855, 2.002, 23.237], [7.355, 2.003, 23.239], [2.214, 4.442, 15.733], [5.604, 5.952, 23.612], [2.185, 8.974, 18.186], [2.189, 10.049, 19.968], [9.655, 8.734, 16.297], [2.113, 5.177, 20.021], [0.318, 10.486, 15.995], [0.351, 8.726, 21.855], [9.107, 3.147, 23.661], [3.854, 8.725, 21.852], [7.197, 4.72, 17.897], [9.109, 1.959, 19.22], [3.858, 6.003, 21.653], [8.954, 0.862, 15.909], [0.702, 7.516, 18.328], [7.349, 8.724, 21.854], [9.099, 9.838, 22.139], [7.352, 6.005, 21.653], [9.1, 0.703, 23.611], [0.446, 4.653, 17.852], [0.225, 5.857, 19.517], [5.602, 9.842, 22.142], [7.359, 3.475, 21.845], [2.104, 3.145, 23.655], [0.281, 1.03, 19.616], [5.521, 2.12, 19.831], [5.63, 3.502, 18.276], [9.085, 4.758, 20.01], [0.355, 6.006, 21.652], [5.607, 4.591, 22.13], [5.603, 0.706, 23.618], [0.351, 7.248, 23.242], [9.126, 10.029, 20.027], [3.853, 7.249, 23.241], [3.477, 7.509, 18.375], [9.098, 8.393, 23.666], [5.635, 4.769, 19.997], [9.153, 8.698, 18.358], [5.423, 7.882, 16.251], [7.457, 6.05, 19.413], [0.353, 2.002, 23.235], [2.102, 5.95, 23.608], [3.857, 3.474, 21.843], [2.103, 0.703, 23.608], [0.35, 0.754, 21.652], [5.722, 7.221, 19.511], [7.275, 0.878, 19.432], [7.349, 7.249, 23.242], [9.151, 7.24, 19.763], [2.044, 3.423, 17.457], [2.102, 9.837, 22.136], [5.662, 8.62, 18.076], [3.971, 5.975, 19.537], [0.352, 10.208, 18.076], [7.371, 9.809, 18.126], [1.928, 2.136, 19.295], [0.964, 1.947, 16.518], [3.86, 0.754, 21.654], [2.102, 8.392, 23.664], [3.897, 0.924, 19.484], [7.676, 7.36, 17.769], [7.35, 0.755, 21.655], [0.355, 3.475, 21.841], [5.6, 8.396, 23.67], [2.106, 4.589, 22.13], [9.103, 5.952, 23.61], [5.605, 3.149, 23.656], [1.911, 9.103, 16.168], [8.913, 3.12, 17.146], [7.604, 0.629, 14.799], [4.013, 10.046, 17.879], [4.004, 9.303, 14.845], [7.767, 7.481, 15.34], [5.459, 3.357, 16.0], [3.754, 6.866, 13.558], [6.033, 0.278, 15.559], [3.892, 4.706, 17.971], [3.584, 1.335, 14.976], [0.851, 6.671, 15.902], [6.808, 1.916, 17.726], [3.748, 0.9, 11.391], [7.648, 2.238, 13.963], [4.414, 5.428, 15.384], [2.066, 2.887, 13.869], [4.863, 1.691, 16.121]]}, "structure_after_r2SCAN": {"cell_angstrom": [10.5, 10.5, 29.0], "elements": "O O Si O O O O O O Si Si O Si Si Si O O O Si O O O Si O O O Si Si O O Si O O O Si O Si O O Si O O O O O Si O Si O Si Si O O Si Si Si O O O O O Si O O O O Si Si O O O O Hf O O Hf Hf O O Hf O O O Hf O O O O O O O O O Hf O O O Hf Hf O O Hf O Hf O O Hf O Hf O Hf O O O Hf O Hf Hf O O O O O Hf Hf O Hf Hf Hf Hf O O O O O O Hf O O O O Hf O O O Sr Ti O Sr Sr O O O O O Sr O O O Sr Sr Ti", "tags": "011110111000001011111011111000010110111000100010011000110110111011010101211221211111222112112222112221111222212121111222221121121111112211222222111111111111111111", "positions_angstrom": [[4.499, 5.243, 8.154], [1.644, 3.372, 10.157], [5.188, 3.896, 12.141], [9.8, 6.318, 13.947], [3.742, 8.815, 12.132], [5.368, 9.921, 7.984], [6.659, 4.422, 12.734], [9.365, 8.059, 9.549], [0.764, 0.014, 13.827], [0.792, 3.009, 8.804], [7.914, 2.068, 6.53], [8.447, 5.785, 8.664], [2.76, 0.124, 5.79], [0.438, 2.083, 6.02], [9.354, 6.45, 9.841], [2.792, 8.955, 5.376], [0.854, 5.035, 12.099], [7.425, 8.889, 10.993], [9.815, 5.44, 12.633], [8.934, 6.076, 11.374], [9.78, 9.261, 11.907], [0.823, 3.657, 5.635], [4.522, 7.355, 12.237], [5.978, 0.988, 9.985], [7.883, 9.406, 13.688], [8.011, 2.462, 11.283], [0.338, 10.41, 12.309], [3.788, 9.513, 8.177], [1.086, 4.467, 8.086], [6.609, 2.054, 5.525], [2.963, 7.455, 6.207], [4.903, 6.792, 10.724], [4.731, 3.863, 5.9], [5.62, 2.345, 12.218], [4.371, 5.5, 9.811], [4.02, 1.155, 5.371], [1.425, 4.992, 10.567], [0.374, 5.955, 9.784], [6.004, 7.792, 12.889], [8.201, 5.135, 7.206], [9.337, 1.757, 5.777], [6.716, 5.608, 6.637], [8.978, 0.264, 9.94], [8.079, 3.522, 7.234], [2.84, 0.066, 7.409], [6.01, 0.874, 8.4], [5.074, 4.236, 10.532], [5.057, 2.26, 6.058], [9.622, 5.495, 6.436], [9.275, 1.726, 10.62], [5.324, 1.021, 11.452], [3.342, 8.028, 7.684], [1.396, 0.926, 5.33], [5.08, 5.308, 6.625], [3.091, 9.901, 11.162], [7.8, 3.219, 12.73], [7.493, 1.018, 7.721], [1.532, 10.029, 11.303], [3.899, 4.107, 12.995], [1.676, 6.366, 6.224], [2.819, 5.649, 10.199], [6.86, 9.094, 12.479], [9.84, 2.736, 9.501], [4.261, 6.503, 5.827], [3.462, 9.447, 9.705], [9.208, 3.978, 13.016], [0.707, 5.04, 6.573], [8.926, 9.252, 10.533], [0.707, 1.94, 7.602], [10.338, 1.4, 11.827], [5.08, 1.998, 7.67], [5.912, 10.388, 12.418], [9.158, 4.265, 21.91], [5.586, 9.762, 19.729], [3.978, 1.869, 17.513], [3.907, 1.678, 23.016], [7.407, 1.679, 23.018], [2.253, 4.189, 15.579], [5.656, 5.627, 23.391], [2.231, 8.68, 18.003], [2.241, 9.752, 19.763], [9.682, 8.504, 16.122], [2.158, 4.838, 19.779], [0.371, 10.232, 15.844], [0.403, 8.402, 21.634], [9.159, 2.823, 23.44], [3.906, 8.401, 21.632], [7.237, 4.469, 17.664], [9.18, 1.676, 19.041], [3.91, 5.679, 21.432], [9.027, 0.64, 15.785], [0.728, 7.249, 18.154], [7.401, 8.4, 21.633], [9.151, 9.514, 21.918], [7.404, 5.681, 21.432], [9.152, 0.379, 23.39], [0.484, 4.407, 17.635], [0.263, 5.572, 19.32], [5.654, 9.517, 21.921], [7.411, 3.151, 21.624], [2.156, 2.82, 23.434], [0.35, 0.746, 19.427], [5.58, 1.811, 19.601], [5.703, 3.219, 18.057], [9.132, 4.456, 19.776], [0.407, 5.682, 21.431], [5.659, 4.267, 21.909], [5.655, 0.382, 23.397], [0.403, 6.924, 23.021], [9.184, 9.74, 19.808], [3.905, 6.925, 23.02], [3.492, 7.195, 18.192], [9.151, 8.069, 23.445], [5.688, 4.456, 19.775], [9.21, 8.415, 18.181], [5.444, 7.615, 16.092], [7.496, 5.761, 19.217], [0.405, 1.678, 23.014], [2.154, 5.625, 23.387], [3.909, 3.149, 21.622], [2.155, 0.378, 23.388], [0.403, 0.43, 21.431], [5.751, 6.915, 19.335], [7.35, 0.602, 19.217], [7.401, 6.925, 23.022], [9.182, 6.946, 19.569], [2.101, 3.183, 17.313], [2.154, 9.512, 21.916], [5.729, 8.338, 17.931], [4.016, 5.666, 19.333], [0.42, 9.935, 17.89], [7.427, 9.555, 17.906], [2.003, 1.85, 19.107], [1.035, 1.693, 16.37], [3.912, 0.43, 21.433], [2.154, 8.068, 23.443], [3.953, 0.626, 19.27], [7.682, 7.117, 17.606], [7.402, 0.431, 21.434], [0.407, 3.15, 21.62], [5.652, 8.072, 23.45], [2.158, 4.264, 21.909], [9.155, 5.627, 23.389], [5.657, 2.825, 23.435], [1.922, 8.82, 15.982], [9.014, 2.909, 17.006], [7.637, 0.484, 14.726], [4.041, 9.749, 17.662], [4.019, 9.08, 14.794], [7.773, 7.321, 15.181], [5.488, 3.125, 15.772], [3.756, 6.726, 13.455], [6.046, 0.056, 15.404], [3.952, 4.413, 17.754], [3.603, 1.105, 14.715], [0.908, 6.401, 15.758], [6.923, 1.681, 17.514], [3.715, 0.868, 11.415], [7.69, 2.106, 13.889], [4.437, 5.234, 15.265], [2.058, 2.672, 13.742], [4.856, 1.476, 15.882]]}, "run_times": ["melt and quench of 2 cells with the learned potential PET-MAD, 64 runs (162 atoms): 2,042 to 5,028 s each on 4 vCPUs (AMD EPYC, Intel Xeon).", "r²SCAN relaxation, 128 runs (162 atoms): 118 to 1,230 s each on 16 vCPUs (AMD EPYC, Intel Xeon).", "HSE06 single point, 4 runs (162 atoms): 370 to 527 s each on 16 vCPUs (AMD EPYC)."]}